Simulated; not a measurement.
{"formula": "Cu3Mo2O9", "space_group": "P-1", "property": "refractive index and optical absorption", "method": {"name": "r²SCAN by independent particles, moved to HSE06's gap, without excitons, local fields, phonons or spin–orbit coupling", "program": "dft", "known_error": "We have no test on magnets, and in our tests on 54 other crystals with direct gaps over 1.2 eV, it missed the refractive index measured below the gap by 3% on average."}, "notes": ["The onsets share the error of HSE06's gap. In our tests on nine magnetic oxides of copper, HSE06's gap was always wider than the measured one, by 1.4 eV on average.", "The remaining notes are on the crystal's structure and ground state.", "r²SCAN can choose the wrong magnetic order, or give one to a crystal that really has none."], "caution": "Some of these results are doubtful; see the notes after them.", "structure": {"cell": {"a": 7.274, "b": 7.779, "c": 8.066, "alpha": 66.25, "beta": 89.91, "gamma": 66.54}, "sites": [["Cu", "2i", 0.0691, 0.1537, 0.4751], ["Cu", "2i", 0.1311, 0.7847, 0.9085], ["Cu", "2i", 0.2895, 0.905, 0.2689], ["Mo", "2i", 0.2042, 0.285, 0.8125], ["Mo", "2i", 0.4381, 0.3292, 0.2921], ["O", "2i", 0.0287, 0.0185, 0.3346], ["O", "2i", 0.1225, 0.5397, 0.7856], ["O", "2i", 0.0923, 0.2896, 0.6178], ["O", "2i", 0.1371, 0.1271, 0.0227], ["O", "2i", 0.2566, 0.5941, 0.1625], ["O", "2i", 0.3073, 0.1705, 0.3593], ["O", "2i", 0.3885, 0.7599, 0.8407], ["O", "2i", 0.4231, 0.6969, 0.5134], ["O", "2i", 0.4686, 0.1776, 0.8272]], "relaxed_in": "r²SCAN", "starting_structure": "a calculated one from the Materials Project"}, "values": {"refractive_index_at_long_wavelengths": 2.08, "electronic_permittivity": 4.35, "refractive_index_at_589_nm": 2.16, "refractive_index_at_589_nm_by_polarisation": {"at 4° from b": 2.06, "at 35° from a": 2.19, "at 32° from c": 2.23}, "birefringence_at_long_wavelengths": 0.131, "birefringence_at_589_nm": 0.164, "abbe_number": 19, "onset_of_direct_absorption_at_1_per_μm_eV": 3.49, "onset_above_band_gap_eV": 0.02, "onset_of_direct_absorption_at_10_per_μm_eV": 3.66, "direct_absorption_at_589_nm_per_μm": 0, "efficiency_of_an_ideal_solar_cell_0.5_μm_thick_by_direct_absorption_percent": 1.3}, "ground_state": {"method": "r²SCAN", "program": "dft", "energy_above_hull_meV_per_atom": 2, "magnetic_order": "antiferromagnetic"}, "notes_on_the_results": {"notes": ["Every transition is moved up by 2.20 eV, which makes the least direct gap 3.47 eV, as in HSE06. That is also its band gap.", "The transition across r²SCAN's least direct gap is forbidden or nearly so: its Kane energy 2|p|²/m is under 0.01 eV. The first transition at that point whose mean Kane energy is 1 eV or more lies 2.79 eV higher.", "Some polarisation reaches 1 per μm at 3.47 eV, and at 3.56 eV all of them do, a spread of 0.08 eV.", "Up to 10 eV, the mean ε₂, smoothed, has peaks of 2.6 at 4.2 eV and 5.3 at 8.2 eV.", "The shift exceeds the gap that it corrects, so the strength of the absorption near the edge is uncertain. Where that absorption is strong, the index is uncertain too, even at long wavelengths. In a magnet one shift for all transitions is crude, and those within an ion's own shell, which colour many such crystals, are missing.", "The remaining notes are on the crystal's structure and ground state.", "Without a U, the gap in r²SCAN of a compound with moments on an open d shell can be several times too narrow."]}, "run_times": {"this_property": ["HSE06 single point with band energies (56 atoms, 8 k-points, bands at 1 k-point, spin-polarised): 11 min on 32 vCPUs (Intel Xeon).", "r²SCAN single point with independent-particle optics, 2 runs (56 atoms, 72 k-points, spin-polarised): 3.4 min (1 k-point for the optics, 111 empty bands) and 97 min (203 empty bands) on 16 vCPUs.", "Together these used 33 vCPU-hours."]}}